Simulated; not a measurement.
{"formula": "CaNi2GeSi", "space_group": "I4mm", "property": "electric field gradients and quadrupole couplings", "method": {"name": "r²SCAN", "program": "our DFT code", "known_error": "In our tests on 74 crystals, 83 quadrupole couplings of various elements lay typically 10% from the measured ones, and within 25% four times in five, though small ones can be far off."}, "notes": ["The gradients are for atoms at rest. Vzz is the tensor's principal value of largest size. A coupling is the size of eQVzz/h, for the isotope's tabulated quadrupole moment Q (Stone, IAEA, INDC(NDS)-0833, 2021).", "The gradient at Ni is less sure than the known error says. In our repeats of gradients over 0.3 × 10²¹ V/m² that passed our other checks, our DFT code's and VASP's sizes differed by over a quarter at 17 of 48 sites of Ni and 12 of 44 of Ir, against 4% of all others."], "caution": "Some of these results are doubtful; see the notes after them.", "structure": {"cell": {"a": 3.996, "c": 9.844}, "sites": [["Ca", "2a", 0, 0, 0], ["Ni", "4b", 0, 0.5, 0.2451], ["Ge", "2a", 0, 0, 0.372], ["Si", "2a", 0, 0, 0.6341]], "relaxed_in": "r²SCAN", "starting_structure": "a calculated one from the Open Quantum Materials Database"}, "values": {"sites": {"Ca": {"Vzz_1e21_V_per_m2": -0.67, "asymmetry": 0.0, "Vzz_axis": "along c", "isotope": "43Ca", "quadrupole_coupling_size_MHz": 0.665, "highest_NQR_line_MHz": 0.143}, "Ni": {"Vzz_1e21_V_per_m2": 0.19, "asymmetry": 0.6, "isotope": "61Ni", "quadrupole_coupling_size_MHz": 0.754, "highest_NQR_line_MHz": 0.399}, "Ge": {"Vzz_1e21_V_per_m2": 5.6, "asymmetry": 0.0, "isotope": "73Ge", "quadrupole_coupling_size_MHz": 26.5, "highest_NQR_line_MHz": 4.42}, "Si": {"Vzz_1e21_V_per_m2": 3.29, "asymmetry": 0.0}}}, "ground_state": {"method": "r²SCAN", "program": "our DFT code", "energy_above_hull_meV_per_atom": 14, "magnetic_order": "none"}, "notes_on_the_results": {"notes": ["At Ni, Ge and Si, a coarser mesh of k-points may change the gradient by up to a quarter, or by 0.04 × 10²¹ V/m² where it is small."]}, "run_times": {"this_property": ["Our DFT code, r²SCAN single point with electric field gradients, 2 runs (5 atoms): 26 s (2,304 k-points) and 38 s (5,400 k-points) on 4 vCPUs (AMD EPYC)."]}}